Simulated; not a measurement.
{"series": "(Cp)* → cyclo[CCHCHCHCH]* + H* (Cp is cyclopentadienyl, C5H5) on CoSi₂(111)", "what_changes": "the layer that covers the face", "about": "These values are gathered from the members' own records, and the series may have further members that aren't given here. A pair of members is compared in the methods that have both. The methods disagree on it if two put it in opposite orders, each by more than any stated margin, and it's otherwise too close to tell if one is within that margin. Signs are counted likewise. A percentage is null where the mean size is within the margin. Agreement between methods doesn't show that they're right.", "quantities": [{"quantity": "the top above the reactants, in eV", "methods_and_checks": ["Plane-wave PAW DFT. rev-vdW-DF2 made the structures and vibrations, from starts that learned potentials proposed, and r²SCAN+rVV10, optB88-vdW and RPBE are single points on those structures. optB88-vdW is close kin to rev-vdW-DF2, so their agreement shows little. RPBE has no dispersion, so it binds large fragments too weakly, to the slab and to each other. A star marks what is adsorbed. Energies are electronic, with no zero-point energy unless they say so. PET-MAD ran with D3 dispersion. A covered cell keeps its whole layer, and no barrier to getting through that is counted. Against 15 barriers of small molecules on Ru, Rh, Ir and NiAl, derived from measurements (three are those of functionals that match molecular beams, one of them RPBE), the mean absolute error was 0.41 eV (46% of the mean size) in rev-vdW-DF2, 0.50 (55%) in r²SCAN+rVV10, 0.35 (39%) in optB88-vdW and 0.16 (18%) in RPBE. On average rev-vdW-DF2 put the 7 from the gas 0.56 eV (77%) too low, the 5 splittings on the surface 0.29 eV (31%) too low and the 3 recombinations 0.28 eV (22%) too high. In rev-vdW-DF2, 29 differences between them of over 0.2 eV (0.87 on average) were 58% off, and 86% had the right sign. So rev-vdW-DF2 missed our pass mark (0.2 eV and 25%, with differences under 50% off and 85% right in sign). RPBE met it. Trends between faces are barely tested. No measured case had a halogen, a precursor or a large ligand, or was on Mo or a silicide. That check is of clean faces. Among spectators only two values were checked, water's binding among O on Ru and CO's barrier to burning among O on Rh (with 0.44 of a layer, against the measured 0.5), and the mean absolute error was 0.18 eV (20% of the mean size) in rev-vdW-DF2, 0.33 (37%) in r²SCAN+rVV10, 0.18 (21%) in optB88-vdW and 0.27 (30%) in RPBE. These are too few for a pass."], "members": [{"member": "none", "rev-vdW-DF2": 0.85, "r²SCAN+rVV10": 0.95, "optB88-vdW": 0.81, "RPBE": 0.66}, {"member": "Co(Cp)*, 3 in the cell, or 2.0 a nm² (Cp is cyclopentadienyl, C5H5)", "rev-vdW-DF2": 0.47, "r²SCAN+rVV10": 0.32, "optB88-vdW": 0.61, "RPBE": 0.55}, {"member": "Si*, 18 in the cell, or 16.1 a nm²", "note": "Its own record lists doubts.", "rev-vdW-DF2": 1.54, "r²SCAN+rVV10": 1.64, "optB88-vdW": 1.57, "RPBE": 1.38}], "agreement": {"margin": 0.05, "all methods but RPBE": {"on_each_member's_sign": {"agree": 3, "disagree": 0}, "on_each_pair's_order": {"agree": 3, "disagree": 0}}, "all methods": {"on_each_member's_sign": {"agree": 3, "disagree": 0}, "on_each_pair's_order": {"agree": 3, "disagree": 0}}, "r²SCAN+rVV10 against rev-vdW-DF2": {"on_each_member's_sign": {"agree": 3, "disagree": 0}, "on_each_pair's_order": {"agree": 3, "disagree": 0}, "mean_difference": 0.0167, "mean_absolute_difference_as_percent_of_the_mean_size": 12.2, "mean_absolute_difference_in_changes_between_members_as_percent_of_their_mean_size": 23.4}, "optB88-vdW against rev-vdW-DF2": {"on_each_member's_sign": {"agree": 3, "disagree": 0}, "on_each_pair's_order": {"agree": 3, "disagree": 0}, "mean_difference": 0.0433, "mean_absolute_difference_as_percent_of_the_mean_size": 7.3, "mean_absolute_difference_in_changes_between_members_as_percent_of_their_mean_size": 16.8}, "RPBE against rev-vdW-DF2": {"on_each_member's_sign": {"agree": 3, "disagree": 0}, "on_each_pair's_order": {"agree": 3, "disagree": 0}, "mean_difference": -0.09, "mean_absolute_difference_as_percent_of_the_mean_size": 15.0, "mean_absolute_difference_in_changes_between_members_as_percent_of_their_mean_size": 25.2}}}]}